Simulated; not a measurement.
{"formula": "Mn2Co2NiPtGa2", "space_group": "P-4m2", "property": "Bader charges", "method": {"name": "r²SCAN, with Bader's analysis of the density", "program": "our DFT code", "known_error": "In our tests on over 100 crystals, our DFT code's and VASP's mean charges of an element differed by 0.01 e in the median, and by about 0.3 e at most, in perchlorates, where our DFT code's match a calculation with all the electrons."}, "notes": ["Sites are numbered by element in the order of the structure's list, and are given only where an element's atoms differ by 0.05 e or more.", "A Bader charge is not an oxidation state: in a salt it's usually smaller, and in an alloy it also counts how the atoms share the space.", "Our own script averages the atoms' charges, and gives any maximum of the density on a bond between two like atoms of a non-metal or metalloid to those atoms.", "Electrons between the atoms, as in an electride, count as an atom's unless the density has a maximum there.", "The values leave out spin–orbit coupling.", "The remaining notes are on the crystal's structure and ground state.", "r²SCAN can give a metal moments that are too large, or that the real one lacks, and can choose the wrong order."], "values": {"mean_charges_e": {"Mn": 0.69, "Co": -0.13, "Ni": -0.52, "Pt": -1.32, "Ga": 0.36}, "charges_of_unlike_sites_e": {"Co1": -0.21, "Co2": -0.05}, "mean_basin_volumes_Å3": {"Mn": 10.4, "Co": 12.1, "Ni": 13.0, "Pt": 19.3, "Ga": 11.8}}, "structure": {"cell": {"a": 4.132, "c": 5.908}, "sites": [["Mn", "2g", 0, 0.5, 0.2384], ["Co", "1a", 0, 0, 0], ["Co", "1c", 0.5, 0.5, 0.5], ["Ni", "1b", 0.5, 0.5, 0], ["Pt", "1d", 0, 0, 0.5], ["Ga", "2g", 0, 0.5, 0.7613]], "relaxed_in": "r²SCAN", "starting_structure": "a calculated one from the Open Quantum Materials Database"}, "ground_state": {"method": "r²SCAN", "program": "our DFT code", "energy_above_hull_meV_per_atom": 0, "magnetic_order": "ferromagnetic"}, "run_times": {"this_property": ["Our DFT code, r²SCAN single point with Bader charges (8 atoms, 864 k-points, spin-polarised): 2.2 min on 4 vCPUs (AMD EPYC)."]}}